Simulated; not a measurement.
{"formula": "LiInAl2Cl8", "space_group": "P-3m1", "property": "Bader charges", "method": {"name": "r²SCAN+rVV10, with Bader's analysis of the density", "program": "our DFT code", "known_error": "In our tests on over 100 crystals, our DFT code's and VASP's mean charges of an element differed by 0.01 e in the median, and by about 0.3 e at most, in perchlorates, where our DFT code's match a calculation with all the electrons."}, "notes": ["A Bader charge is not an oxidation state: in a salt it's usually smaller, and in an alloy it also counts how the atoms share the space.", "Our own script averages the atoms' charges, and gives any maximum of the density on a bond between two like atoms of a non-metal or metalloid to those atoms.", "The remaining notes are on the crystal's structure and ground state.", "The gap of a halide in r²SCAN+rVV10 is typically 25 to 35% too narrow, by our tests."], "values": {"mean_charges_e": {"Li": 0.92, "In": 0.85, "Al": 2.47, "Cl": -0.84}, "mean_basin_volumes_Å3": {"Li": 3.8, "In": 31.3, "Al": 4.5, "Cl": 34.5}}, "structure": {"cell": {"a": 6.925, "c": 8.319}, "sites": [["Li", "1a", 0, 0, 0], ["In", "1b", 0, 0, 0.5], ["Al", "2d", "1/3", "2/3", 0.2831], ["Cl", "2d", "1/3", "2/3", 0.5384], ["Cl", "6i", 0.1655, 0.8345, 0.1931]], "relaxed_in": "r²SCAN+rVV10", "starting_structure": "a calculated one from the Alexandria database"}, "ground_state": {"method": "r²SCAN+rVV10", "program": "our DFT code", "energy_above_hull_meV_per_atom": 49, "magnetic_order": "none"}, "notes_on_the_results": {"notes": ["The basins leave out 7% of the cell, where the density is under 0.001 electrons per bohr³."]}, "run_times": {"this_property": ["Our DFT code, r²SCAN+rVV10 single point with Bader charges (12 atoms, 144 k-points): 26 s on 4 vCPUs (Intel Xeon)."]}}